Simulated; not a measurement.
{"formula": "Zr2RuAl3", "space_group": "P6_3/mmc", "property": "a calculation that gave no result", "of": {"calculation": "magnetocrystalline anisotropy", "settings": {"functional": "r2SCAN", "self-consistent": false}}, "method": {"name": "magnetocrystalline anisotropy, for the crystal as relaxed in r²SCAN", "program": "dft"}, "caution": "The crystal's structure or ground state is in some doubt; see the notes after the results.", "structure": {"cell": {"a": 5.289, "c": 8.471}, "sites": [["Zr", "4f", "1/3", "2/3", 0.0565], ["Ru", "2a", 0, 0, 0], ["Al", "6h", 0.8341, 0.6682, 0.25]], "relaxed_in": "r²SCAN", "starting_structure": "a calculated one, made by putting other elements into a structure from the Materials Project or the Crystallography Open Database and relaxing it with the learned potential PET-OMat"}, "ground_state": {"method": "r²SCAN", "program": "dft", "energy_above_hull_meV_per_atom": 3, "magnetic_order": "ferromagnetic"}, "notes_on_the_results": {"notes": ["The anisotropy is not settled, since the spins' response to spin–orbit coupling could not be solved.", "The remaining notes are on the crystal's structure and ground state.", "DFT often gives a metal weak moments that the real one lacks, so this one's may not be real."]}, "run_times": {"this_calculation": ["r²SCAN single point with force-theorem magnetic anisotropy, stopped by an error (12 atoms, 245 k-points, spin-polarised): 22 s on 16 vCPUs (AMD EPYC)."]}}